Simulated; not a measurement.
{"fragment": "SiH2Cl", "formula": "SiH2Cl", "face": "Mo₅Si₃(110)", "about": "Part of a network of reactions for the thermal atomic layer deposition of Mo5Si3 on itself. The slab was cut from the crystal at rev-vdW-DF2's lattice (a = 9.661, c = 4.905 Å), and is 6.8 Å thick, with its lowest 39% of atoms held and Si outermost. In rev-vdW-DF2 it had the lowest surface energy of 18 endings of 3 low-index faces that aren't polar, each in its smallest cell, at chemical potentials midway between those of the film's equilibria with its two neighbouring solids. In rev-vdW-DF2's tests of this slab with Cl, CO and an adatom, a finer k-mesh than the energies' moved an energy of adsorption by up to 0.01 eV (0.7%), a wider cell (where the site was the same) by 0.010 eV (0.5%), and more held layers by 0.11 eV (5.8%), where the percentages are of those energies' mean size.", "method": "Plane-wave PAW DFT. rev-vdW-DF2 made the structures and vibrations, from starts that learned potentials proposed, and r²SCAN+rVV10, optB88-vdW and RPBE are single points on those structures. optB88-vdW is close kin to rev-vdW-DF2, so their agreement shows little, and RPBE has no dispersion, so it binds large fragments too weakly. A star marks what is adsorbed. Each fragment is alone in its cell on a clean face, where a film that grows is crowded and rough. Energies are electronic, with no zero-point energy unless they say so. The slab is Mo30Si24, with its lowest 21 atoms held, in a cell of 1.01 nm² by 22.5 Å, with a dipole correction. Its k-mesh is 2×2 shifted for structures and 3×3 for energies, which are extrapolated from a Gaussian smearing of 0.2 eV. Each energy had a search for lower electronic states. rev-vdW-DF2's also tested for a magnet, and the other methods have spin only where it found one. Free molecules and solids were relaxed in rev-vdW-DF2 too, in cells and meshes of their own, and each method has one cutoff for them and the slab. Atoms count as bonded within 1.22 times the sum of their covalent radii plus 0.1 Å, and hollows of different stacking aren't told apart. Wavenumbers are with the slab held still, so by the reduced mass the stretch of a bond to one of its atoms is too low, by up to about half where that atom is much the lighter.", "search": "The learned potential PET-MAD relaxed 40 starts, which were made by docking it at random sites. It then tried 16 changes to the lowest. Another learned potential relaxed 96 more starts. DFT relaxed 2 of the proposed structures.", "known_errors": ["Against 9 binding energies of H, O and small molecules on Ru, Rh and Ir, derived from measurements, the mean absolute error was 0.33 eV (29% of the mean size) in rev-vdW-DF2, 0.49 (43%) in r²SCAN+rVV10, 0.33 (29%) in optB88-vdW and 0.29 (25%) in RPBE. In rev-vdW-DF2, all of them were too strong. RPBE's error is mostly that of NH₃ and two alkanes, which it binds too weakly or not at all. In rev-vdW-DF2, 7 differences between them of over 0.2 eV (0.61 on average) were 25% off, and 100% had the right sign. So rev-vdW-DF2 missed our pass mark (0.2 eV and 25%, with differences under 50% off and 85% right in sign). Trends between faces are barely tested. No measured case had a halogen, a precursor or a large ligand, or was on Mo or a compound.", "A random 75 early fragments were searched again, about three times as hard and from another seed. In rev-vdW-DF2 that found a state over 0.1 eV lower (3% of a mean formation energy) in 6 of them, by at most 0.8 eV. The larger ones among them had had about 50 to 65 starts on PET-MAD, where later ones have 112."], "first_starts_that_became_something_else_on_PET-MAD": {"SiHCl* + H*": 4}, "formation_energy_eV": {"reaction": "SiH4(g) + HCl(g) → SiH2Cl* + 1.5 H2(g)", "rev-vdW-DF2": -2.26, "r²SCAN+rVV10": -2.36, "optB88-vdW": -2.24, "RPBE": -1.54, "range": "0.82 eV, 39% of their mean size (0.12 eV without RPBE)", "signs": "agree"}, "in_rev-vdW-DF2": {"bonded": "Si to 2 Mo; H to 1 Mo", "bonds_to_the_slab_Å": {"Si1–Mo(s)": [2.45, 2.7], "H3–Mo(s)": [1.83]}, "own_bonds_Å": {"Si1–H2": 1.5, "Si1–H3": 1.64, "Si1–Cl4": 2.1}, "bader_charge_e": -0.28, "bader_charges_e": {"Si1": 1.66, "H2": -0.62, "H3": -0.56, "Cl4": -0.75}, "work_function_eV": {"clean": 4.92, "with_it": 5.13}, "d_band_centre_of_the_bonded_atoms_when_clean_eV": -0.32, "largest_move_of_a_slab_atom_Å": 0.21, "wavenumbers_cm-1": "39 63 129 218 300 446 488 635 766 1391 1523 2115", "structure_Å": "Si1 0.00 0.00 1.30; H2 -0.82 0.80 2.27; H3 -1.15 -1.13 1.02; Cl4 1.24 -1.15 2.55; Mo(s) 0.76 0.78 -0.89; Mo(s) -1.13 -1.25 -0.81"}, "doubts": ["Some of these results are doubtful; see the notes after them."], "notes_on_the_results": {"doubts": ["In DFT 1 of its 2 starts didn't stay whole, and the lowest of those became SiHCl* + H*, so this minimum may be a high and short-lived one, whose energy is no guide to how strongly the face binds it."]}, "run_times": ["a search for a fragment's poses with the learned potential PET-MAD (58 atoms): 124 s on 16 vCPUs (AMD EPYC).", "relaxations with a learned potential, and not DFT (58 atoms): 15 s on one shared H100.", "rev-vdW-DF2 relaxation of a slab, 3 runs (54 to 58 atoms): 20 to 183 s each on 16 vCPUs (AMD EPYC, Intel Xeon).", "rev-vdW-DF2 single point on a slab, with a search for lower electronic states, 3 runs (54 to 58 atoms): 14 to 199 s each on 16 vCPUs (AMD EPYC, Intel Xeon).", "r²SCAN+rVV10 single point on a slab, with a search for lower electronic states, 2 runs (54 to 58 atoms): 103 to 105 s each on 16 vCPUs (AMD EPYC, Intel Xeon).", "optB88-vdW single point on a slab, with a search for lower electronic states, 2 runs (54 to 58 atoms): 19 to 116 s each on 16 vCPUs (AMD EPYC, Intel Xeon).", "RPBE single point on a slab, with a search for lower electronic states, 2 runs (54 to 58 atoms): 16 to 32 s each on 16 vCPUs (AMD EPYC, Intel Xeon).", "rev-vdW-DF2 force constants of an adsorbate by finite differences in the DFT code (58 atoms): 352 s on 16 vCPUs (Intel Xeon)."]}